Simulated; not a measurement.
{"formula": "Y4MgAl2", "space_group": "R-3m", "property": "magnetic moments under pressure", "method": {"name": "r²SCAN, from cells of slightly less and more volume with the shape and atoms relaxed, at 0 K", "program": "dft", "known_error": "In our tests of r²SCAN on three strongly magnetic metals, the net moment's fall with pressure was within 12% of the measured one in two of them, but three times too small in YFe₂, and in 29 crystals whose d ln m/d ln V was 1 or more, another meta-GGA found no magnetic order in half, and typically differed by a factor of two in the rest."}, "caution": "The crystal's structure or ground state is in some doubt; see the notes after the results.", "structure": {"cell": {"a": 5.142, "c": 24.755}, "sites": [["Y", "6c", 0, 0, 0.1315], ["Y", "6c", 0, 0, 0.3847], ["Mg", "3a", 0, 0, 0], ["Al", "6c", 0, 0, 0.2556]], "relaxed_in": "r²SCAN", "starting_structure": "a calculated one from the Alexandria database"}, "values": {"log_moment_slope_with_log_volume": -0.1, "hydrostatic_bulk_modulus_GPa": 50.8}, "ground_state": {"method": "r²SCAN", "program": "dft", "energy_above_hull_meV_per_atom": 81, "magnetic_order": "antiferromagnetic", "kind_of_order_is_decided_in_this_method": false}, "notes_on_the_results": {"notes": ["With 2% less and more volume (steps of 0.02 in ln V), and the shape and atoms relaxed, in the same magnetic order, the pressure changes by +1.05 and −0.98 GPa, which is a bulk modulus of 50.8 GPa. Each 1% of volume changes a by 0.31% and c by 0.38%.", "The integral of the spin density's size, which is 0.16 μB per atom, changes by +0.32% when squeezed and by −0.08% when stretched, so d ln m/d ln V is −0.10.", "The remaining notes are on the crystal's structure and ground state.", "The magnetic order is undecided, since the lowest states are too close to rank with confidence. Only some starts reach its moments, and DFT often gives such a metal moments that the real one lacks, so this one's may not be real."]}, "run_times": {"this_property": ["r²SCAN relaxation in a fixed cell, 5 runs (14 atoms, 256 k-points, spin-polarised): from 27 s (1 step) to 60 s (4 steps) on 16 vCPUs (Intel Xeon), summing to 3.2 min."]}}